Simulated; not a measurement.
{"material": "PdGa on GaAs(110)", "family": "metallic compounds on III–V and II–VI semiconductors", "design": {"semiconductor": "GaAs", "face": "(110)", "contact": "PdGa"}, "name": "PdGa on GaAs(110)", "semiconductor": "GaAs", "semiconductor_face": "(110)", "contact": "PdGa", "contact_structure": "relaxed from COD 8103055", "contact_space_group": "P2_13", "spin": "none, so any magnetic order is left out", "terminating_element": null, "segregated_element": null, "method": "Periodic cells of alternating semiconductor and contact, each with two interfaces and its own orientation of the contact, which takes the strain. The learned potential PET-MAD chose each cell's endings and arrangement. Our DFT code then relaxed all but the semiconductor's middle in r²SCAN (PAW, 480 eV). A barrier joins r²SCAN's Fermi level to the bulk's HSE06 band edges through the electrostatic potential in that middle, with spin–orbit coupling in the valence edge. It and the interface energy are means of the cell's two interfaces. The interface energy is against the bulk semiconductor and the strained contact, whose strain energy is the learned potential's, at the chemical potentials given, which are in the middle of any range that is left free, and against the pure element for any added atoms. That with no reservoir has each cell at the potentials that favour it least, of those that the two crystals allow. A relaxation has settled once its forces are under 0.12 eV/Å and the next step promises under 0.03 eV, or once they are under 0.35 eV/Å and two steps have gained under 0.03 eV.", "check_against_measurements": {"summary": "This method failed its comparison with measurements on such contacts. Against 47 published barriers of cleanly laid contacts on III–V crystals, nearly all pure metals and two on an antimony-covered face, it was 0.30 eV off (root mean square), and 0.19 eV too low on average. The difference between two contacts on one crystal was 0.22 eV off, which is worse than the 0.17 eV of predicting none, though the difference between two semiconductors under one metal did beat that. These compounds, the ordered alloys and interface energies are unchecked. So these values are this method's, and aren't known to be a real contact's.", "properties": {}}, "notes": ["arsenic's chemical potential is against its layers as r²SCAN relaxed them, which lie much further apart than in grey arsenic", "every interface is clean and at 0 K; the search lets the outer 3 to 4 Å of each crystal mix, which for a reactive metal can take up most or all of the contact, as that may be only 11 Å thick", "the search is short and can miss the lowest arrangement, and the barriers have no image lowering or band bending", "the k-mesh is shifted to leave out the zone's centre, so states at a band's very edge aren't sampled; a negative barrier means that the Fermi level lies in the band, and its size is rough", "VASP supplied the band edges' small steps from the k-mesh to the true extrema, and the spin–orbit shift"], "electron_barrier_eV": 0.82, "hole_barrier_eV": 0.41, "hse06_band_gap_eV": 1.23, "interface_energy_J_per_m2": 1.17, "interface_energy_with_no_reservoir_J_per_m2": 1.28, "values_are": "means over the cells", "cells_without_a_result": 0, "barrier_standard_error_eV": 0.1, "barrier_standard_error_is": "from the 0.14 eV by which such a contact's cells usually scatter", "chemical_potentials_against_the_elements_eV": {"Ga": -0.45, "As": -0.45, "Pd": -0.87}, "cells": [{"contact_face": "(110)", "contact_strains_percent": [0.1, 0.1], "area_angstrom2": 68.2, "formula": "As38Ga71Pd32", "electron_barrier_eV": 0.82, "hole_barrier_eV": 0.4, "interface_energy_J_per_m2": 1.12, "rough_electron_barriers_at_the_semiconductors_upper_and_lower_faces_from_the_field_in_its_middle_eV": [0.91, 0.73], "k_mesh": [4, 4, 1], "largest_force_eV_per_angstrom": 0.101, "relaxation_settled": true, "thickest_mixed_layer_angstrom": 0.0, "contact_atoms": 64, "contact_atoms_over_3.6_angstrom_from_the_semiconductors": 42, "structure_from_the_learned_potential": {"lattice_angstrom": [[4.01, 5.671, 0.0], [-8.019, 5.671, 0.0], [-1.616, -2.51, 39.833]], "species": ["Ga", "Ga", "Pd", "Ga", "Ga", "Pd", "Pd", "Pd", "Pd", "Pd", "Ga", "Ga", "Pd", "Pd", "Ga", "Ga", "Ga", "Ga", "Ga", "As", "As", "As", "As", "Ga", "As", "Ga", "Ga", "Ga", "Ga", "Ga", "As", "As", "As", "Ga", "As", "Ga", "As", "Ga", "As", "Ga", "As", "Ga", "As", "Ga", "As", "Ga", "As", "Ga", "As", "Ga", "As", "Ga", "As", "Ga", "As", "Ga", "As", "Ga", "As", "Ga", "As", "Ga", "As", "Ga", "As", "Ga", "As", "Ga", "As", "Ga", "As", "Ga", "As", "Ga", "As", "As", "As", "As", "Ga", "Ga", "Ga", "Ga", "Ga", "Ga", "As", "As", "As", "As", "As", "As", "Ga", "Ga", "Ga", "Ga", "Ga", "Pd", "Ga", "Pd", "Ga", "Pd", "Pd", "Pd", "Pd", "Ga", "Pd", "Pd", "Ga", "Ga", "Ga", "Ga", "Ga", "Pd", "Pd", "Ga", "Ga", "Pd", "Pd", "Pd", "Pd", "Ga", "Ga", "Pd", "Pd", "Ga", "Ga", "Ga", "Ga", "Pd", "Pd", "Ga", "Ga", "Pd", "Pd", "Pd", "Pd", "Ga", "Ga", "Pd", "Pd", "Ga", "Ga"], "cartesian_positions_angstrom": [[-4.928, 7.885, -16.032], [-0.935, 5.037, -15.986], [1.55, 4.164, -15.42], [-4.044, 10.729, -15.385], [-0.054, 7.881, -15.325], [-2.452, 7.017, -15.298], [-1.765, 9.848, -14.621], [2.305, 6.994, -14.597], [-2.761, 4.172, -14.307], [-6.717, 7.015, -14.283], [-0.4, 3.273, -13.802], [-4.327, 6.133, -13.707], [-4.203, 8.641, -13.617], [-0.251, 5.938, -13.624], [2.224, 4.983, -13.074], [-1.925, 7.705, -12.697], [1.131, 7.816, -12.452], [-3.117, 10.678, -12.466], [-6.027, 8.024, -12.054], [-4.361, 4.231, -12.045], [0.306, 4.235, -11.669], [-2.023, 7.054, -10.159], [2.009, 7.153, -10.134], [-3.968, 11.368, -10.161], [-5.95, 7.054, -9.854], [-3.972, 5.602, -9.956], [0.017, 5.759, -9.791], [-2.051, 8.467, -8.088], [-2.003, 2.819, -8.042], [-5.973, 8.567, -7.957], [-3.999, 9.973, -8.093], [-4.023, 4.184, -7.994], [-0.002, 4.224, -7.931], [-4.01, 5.671, -6.015], [-2.005, 7.088, -6.015], [0.0, 0.0, -6.015], [-6.015, 7.088, -6.015], [0.0, 5.671, -6.015], [-2.005, 1.418, -6.015], [-2.005, 8.506, -4.01], [-4.01, 4.253, -4.01], [2.005, 2.835, -4.01], [-4.01, 9.924, -4.01], [-2.005, 2.835, -4.01], [0.0, 4.253, -4.01], [-4.01, 5.671, -2.005], [-2.005, 7.088, -2.005], [0.0, 0.0, -2.005], [-6.015, 7.088, -2.005], [0.0, 5.671, -2.005], [-2.005, 1.418, -2.005], [-2.005, 8.506, 0.0], [-4.01, 4.253, 0.0], [2.005, 2.835, 0.0], [-4.01, 9.924, 0.0], [-2.005, 2.835, 0.0], [0.0, 4.253, 0.0], [-4.01, 5.671, 2.005], [-2.005, 7.088, 2.005], [0.0, 0.0, 2.005], [-6.015, 7.088, 2.005], [0.0, 5.671, 2.005], [-2.005, 1.418, 2.005], [-2.005, 8.506, 4.01], [-4.01, 4.253, 4.01], [2.005, 2.835, 4.01], [-4.01, 9.924, 4.01], [-2.005, 2.835, 4.01], [0.0, 4.253, 4.01], [-4.01, 5.671, 6.015], [-2.005, 7.088, 6.015], [0.0, 0.0, 6.015], [-6.015, 7.088, 6.015], [0.0, 5.671, 6.015], [-2.005, 1.418, 6.015], [-4.02, 4.232, 7.993], [0.002, 4.242, 8.0], [-4.009, 9.922, 8.012], [-2.012, 8.488, 8.029], [-2.01, 2.832, 8.045], [-6.011, 8.5, 8.047], [-4.022, 5.663, 9.966], [0.02, 5.69, 9.968], [-4.04, 11.377, 9.988], [-2.009, 7.071, 10.035], [-6.022, 7.088, 10.089], [1.994, 7.128, 10.106], [0.137, 4.104, 11.868], [-4.002, 4.25, 12.015], [-4.05, 9.94, 11.962], [-2.062, 8.478, 12.082], [-1.86, 2.654, 12.32], [-5.835, 8.19, 12.351], [-4.16, 6.368, 13.352], [-0.633, 5.49, 13.644], [1.912, 4.534, 13.951], [-3.66, 11.137, 14.07], [-2.039, 7.342, 14.265], [0.31, 8.231, 14.356], [-1.38, 1.703, 14.712], [-5.326, 4.522, 14.864], [-6.216, 7.334, 14.831], [-2.324, 4.512, 15.3], [0.165, 3.52, 15.588], [-3.894, 9.035, 15.794], [0.1, 6.114, 15.965], [-3.912, 6.446, 15.963], [2.494, 5.329, 16.36], [-1.566, 8.258, 16.608], [-2.496, 2.496, 16.951], [-6.536, 5.398, 16.855], [-0.043, 1.688, 17.439], [-4.079, 4.505, 17.65], [-1.637, 5.349, 17.666], [-5.657, 8.226, 17.447], [0.705, 4.485, 18.278], [-3.337, 7.349, 18.335], [-0.306, 7.344, 18.636], [-4.324, 10.202, 18.531], [2.119, 6.414, 19.244], [-1.925, 9.274, 19.328], [-1.899, 3.309, 19.316], [-5.923, 6.183, 19.254], [0.476, 2.506, 19.884], [-3.551, 5.374, 19.988], [-0.524, 5.352, 20.392], [-4.552, 8.228, 20.365], [1.933, 4.511, 21.002], [-2.076, 7.343, 21.054], [0.351, 8.188, 21.061], [-3.656, 11.042, 20.987], [-1.332, 1.659, 21.721], [-5.326, 4.502, 21.744], [-2.333, 4.508, 22.054], [-6.331, 7.35, 21.994], [0.086, 3.581, 22.721], [-3.921, 6.424, 22.779], [0.093, 6.137, 22.783], [-3.902, 9.017, 22.741], [2.497, 5.33, 23.377], [-1.54, 8.194, 23.429]]}, "structure_relaxed_in_r2scan": {"lattice_angstrom": [[4.01, 5.671, 0.0], [-8.019, 5.671, 0.0], [-1.63, -2.483, 39.849]], "species": ["Ga", "Ga", "Pd", "Ga", "Ga", "Pd", "Pd", "Pd", "Pd", "Pd", "Ga", "Ga", "Pd", "Pd", "Ga", "Ga", "Ga", "Ga", "Ga", "As", "As", "As", "As", "Ga", "As", "Ga", "Ga", "Ga", "Ga", "Ga", "As", "As", "As", "Ga", "As", "Ga", "As", "Ga", "As", "Ga", "As", "Ga", "As", "Ga", "As", "Ga", "As", "Ga", "As", "Ga", "As", "Ga", "As", "Ga", "As", "Ga", "As", "Ga", "As", "Ga", "As", "Ga", "As", "Ga", "As", "Ga", "As", "Ga", "As", "Ga", "As", "Ga", "As", "Ga", "As", "As", "As", "As", "Ga", "Ga", "Ga", "Ga", "Ga", "Ga", "As", "As", "As", "As", "As", "As", "Ga", "Ga", "Ga", "Ga", "Ga", "Pd", "Ga", "Pd", "Ga", "Pd", "Pd", "Pd", "Pd", "Ga", "Pd", "Pd", "Ga", "Ga", "Ga", "Ga", "Ga", "Pd", "Pd", "Ga", "Ga", "Pd", "Pd", "Pd", "Pd", "Ga", "Ga", "Pd", "Pd", "Ga", "Ga", "Ga", "Ga", "Pd", "Pd", "Ga", "Ga", "Pd", "Pd", "Pd", "Pd", "Ga", "Ga", "Pd", "Pd", "Ga", "Ga"], "cartesian_positions_angstrom": [[-4.935, 7.863, -16.039], [-0.92, 5.023, -15.991], [1.56, 4.14, -15.42], [-4.034, 10.695, -15.365], [-0.014, 7.832, -15.335], [-2.407, 6.993, -15.272], [-1.745, 9.813, -14.478], [2.321, 6.985, -14.554], [-2.761, 4.17, -14.341], [-6.733, 6.989, -14.246], [-0.392, 3.289, -13.836], [-4.319, 6.125, -13.734], [-4.239, 8.597, -13.634], [-0.255, 5.924, -13.598], [2.121, 4.911, -13.093], [-1.924, 7.717, -12.69], [1.159, 7.792, -12.422], [-3.314, 10.751, -12.526], [-6.061, 8.056, -12.013], [-4.287, 4.172, -12.077], [0.197, 4.158, -11.598], [-2.022, 7.073, -10.154], [2.028, 7.156, -10.122], [-3.94, 11.369, -10.162], [-5.931, 7.065, -9.83], [-3.968, 5.611, -9.974], [0.031, 5.78, -9.792], [-2.049, 8.469, -8.084], [-2.005, 2.824, -8.042], [-5.962, 8.58, -7.95], [-3.984, 9.987, -8.081], [-4.022, 4.192, -7.999], [-0.0, 4.232, -7.936], [-4.01, 5.671, -6.015], [-2.005, 7.088, -6.015], [0.0, 0.0, -6.015], [-6.015, 7.088, -6.015], [0.0, 5.671, -6.015], [-2.005, 1.418, -6.015], [-2.005, 8.506, -4.01], [-4.01, 4.253, -4.01], [2.005, 2.835, -4.01], [-4.01, 9.924, -4.01], [-2.005, 2.835, -4.01], [0.0, 4.253, -4.01], [-4.01, 5.671, -2.005], [-2.005, 7.088, -2.005], [0.0, 0.0, -2.005], [-6.015, 7.088, -2.005], [0.0, 5.671, -2.005], [-2.005, 1.418, -2.005], [-2.005, 8.506, 0.0], [-4.01, 4.253, 0.0], [2.005, 2.835, 0.0], [-4.01, 9.924, 0.0], [-2.005, 2.835, 0.0], [0.0, 4.253, 0.0], [-4.01, 5.671, 2.005], [-2.005, 7.088, 2.005], [0.0, 0.0, 2.005], [-6.015, 7.088, 2.005], [0.0, 5.671, 2.005], [-2.005, 1.418, 2.005], [-2.005, 8.506, 4.01], [-4.01, 4.253, 4.01], [2.005, 2.835, 4.01], [-4.01, 9.924, 4.01], [-2.005, 2.835, 4.01], [0.0, 4.253, 4.01], [-4.01, 5.671, 6.015], [-2.005, 7.088, 6.015], [0.0, 0.0, 6.015], [-6.015, 7.088, 6.015], [0.0, 5.671, 6.015], [-2.005, 1.418, 6.015], [-4.011, 4.233, 7.971], [0.008, 4.251, 7.996], [-4.011, 9.939, 8.017], [-2.014, 8.508, 8.012], [-2.001, 2.833, 8.047], [-6.006, 8.508, 8.046], [-4.004, 5.67, 9.928], [0.023, 5.705, 9.957], [-4.047, 11.39, 10.001], [-2.004, 7.088, 9.988], [-6.011, 7.09, 10.067], [1.99, 7.149, 10.108], [0.115, 4.128, 11.845], [-4.026, 4.245, 11.937], [-4.04, 9.93, 11.947], [-2.068, 8.45, 12.057], [-1.89, 2.698, 12.34], [-5.882, 8.219, 12.315], [-4.142, 6.301, 13.369], [-0.6, 5.504, 13.654], [1.926, 4.516, 13.983], [-3.67, 11.129, 14.074], [-2.056, 7.325, 14.258], [0.303, 8.212, 14.351], [-1.388, 1.692, 14.723], [-5.327, 4.503, 14.874], [-6.181, 7.316, 14.749], [-2.302, 4.482, 15.287], [0.197, 3.49, 15.616], [-3.882, 9.012, 15.824], [0.116, 6.089, 15.976], [-3.895, 6.428, 15.971], [2.514, 5.337, 16.378], [-1.566, 8.237, 16.59], [-2.483, 2.479, 16.971], [-6.526, 5.374, 16.872], [-0.007, 1.681, 17.455], [-4.045, 4.497, 17.652], [-1.639, 5.354, 17.665], [-5.652, 8.222, 17.482], [0.681, 4.495, 18.31], [-3.353, 7.343, 18.363], [-0.335, 7.358, 18.619], [-4.331, 10.204, 18.523], [2.112, 6.411, 19.279], [-1.922, 9.258, 19.336], [-1.901, 3.284, 19.335], [-5.902, 6.141, 19.265], [0.481, 2.496, 19.895], [-3.554, 5.356, 19.998], [-0.522, 5.346, 20.409], [-4.545, 8.219, 20.402], [1.967, 4.502, 21.003], [-2.053, 7.332, 21.068], [0.359, 8.183, 21.068], [-3.658, 11.055, 21.01], [-1.342, 1.67, 21.781], [-5.353, 4.502, 21.774], [-2.36, 4.526, 22.062], [-6.341, 7.363, 22.003], [0.092, 3.581, 22.739], [-3.937, 6.416, 22.835], [0.104, 6.108, 22.796], [-3.891, 8.962, 22.796], [2.505, 5.307, 23.381], [-1.529, 8.179, 23.417]]}}, {"contact_face": "(110)", "contact_strains_percent": [0.1, 0.1], "area_angstrom2": 68.2, "formula": "As39Ga68Pd32", "electron_barrier_eV": 0.81, "hole_barrier_eV": 0.41, "interface_energy_J_per_m2": 1.23, "k_mesh": [4, 4, 1], "largest_force_eV_per_angstrom": 0.045, "relaxation_settled": true, "thickest_mixed_layer_angstrom": 0.0, "contact_atoms": 61, "contact_atoms_over_3.6_angstrom_from_the_semiconductors": 39, "structure_from_the_learned_potential": {"lattice_angstrom": [[4.01, 5.671, 0.0], [-8.019, 5.671, 0.0], [-4.034, 1.318, 39.342]], "species": ["Ga", "Ga", "Pd", "Pd", "Ga", "Ga", "Pd", "Pd", "Pd", "Pd", "Ga", "Pd", "Pd", "Ga", "Ga", "Ga", "Ga", "As", "As", "Ga", "As", "As", "As", "As", "Ga", "Ga", "Ga", "Ga", "Ga", "Ga", "As", "As", "As", "Ga", "As", "Ga", "As", "Ga", "As", "Ga", "As", "Ga", "As", "Ga", "As", "Ga", "As", "Ga", "As", "Ga", "As", "Ga", "As", "Ga", "As", "Ga", "As", "Ga", "As", "Ga", "As", "Ga", "As", "Ga", "As", "Ga", "As", "Ga", "As", "Ga", "As", "Ga", "As", "Ga", "As", "As", "As", "As", "Ga", "Ga", "Ga", "Ga", "Ga", "Ga", "As", "As", "As", "As", "As", "As", "Ga", "Ga", "Ga", "Ga", "Ga", "Pd", "Pd", "Pd", "Pd", "Pd", "Pd", "Ga", "Ga", "Pd", "Pd", "Ga", "Ga", "Ga", "Ga", "Pd", "Pd", "Ga", "Ga", "Pd", "Pd", "Pd", "Pd", "Ga", "Ga", "Pd", "Pd", "Ga", "Ga", "Ga", "Ga", "Pd", "Pd", "Ga", "Ga", "Pd", "Pd", "Pd", "Pd", "Ga", "Ga", "Pd", "Pd", "Ga", "Ga"], "cartesian_positions_angstrom": [[-3.218, 6.393, -16.302], [0.75, 3.676, -16.186], [-5.75, 7.309, -15.718], [-1.688, 4.488, -15.537], [-0.188, 0.79, -15.489], [-4.085, 3.578, -15.375], [-2.471, 10.16, -15.042], [1.557, 7.333, -14.746], [-1.519, 7.342, -14.548], [2.574, 4.449, -14.517], [-3.848, 8.177, -14.142], [-4.071, 5.723, -13.983], [0.152, 2.76, -13.887], [0.088, 5.55, -13.813], [-6.397, 6.398, -13.313], [-2.078, 2.639, -12.417], [-1.881, 8.357, -12.193], [-3.943, 10.024, -12.153], [-3.971, 4.223, -12.07], [1.914, 3.034, -11.892], [-0.187, 4.266, -11.772], [1.996, 7.126, -10.153], [-5.974, 7.063, -10.037], [-2.034, 7.102, -10.06], [-3.969, 5.599, -10.04], [-4.041, 11.381, -10.012], [-0.003, 5.777, -9.847], [-2.009, 2.817, -8.065], [-2.012, 8.508, -8.038], [-5.998, 8.493, -8.021], [-4.011, 9.93, -8.031], [-4.009, 4.24, -8.009], [0.005, 4.228, -7.978], [-4.01, 5.671, -6.015], [-2.005, 7.088, -6.015], [0.0, 0.0, -6.015], [-6.015, 7.088, -6.015], [0.0, 5.671, -6.015], [-2.005, 1.418, -6.015], [-2.005, 8.506, -4.01], [-4.01, 4.253, -4.01], [2.005, 2.835, -4.01], [-4.01, 9.924, -4.01], [-2.005, 2.835, -4.01], [0.0, 4.253, -4.01], [-4.01, 5.671, -2.005], [-2.005, 7.088, -2.005], [0.0, 0.0, -2.005], [-6.015, 7.088, -2.005], [0.0, 5.671, -2.005], [-2.005, 1.418, -2.005], [-2.005, 8.506, 0.0], [-4.01, 4.253, 0.0], [2.005, 2.835, 0.0], [-4.01, 9.924, 0.0], [-2.005, 2.835, 0.0], [0.0, 4.253, 0.0], [-4.01, 5.671, 2.005], [-2.005, 7.088, 2.005], [0.0, 0.0, 2.005], [-6.015, 7.088, 2.005], [0.0, 5.671, 2.005], [-2.005, 1.418, 2.005], [-2.005, 8.506, 4.01], [-4.01, 4.253, 4.01], [2.005, 2.835, 4.01], [-4.01, 9.924, 4.01], [-2.005, 2.835, 4.01], [0.0, 4.253, 4.01], [-4.01, 5.671, 6.015], [-2.005, 7.088, 6.015], [0.0, 0.0, 6.015], [-6.015, 7.088, 6.015], [0.0, 5.671, 6.015], [-2.005, 1.418, 6.015], [-0.005, 4.198, 7.946], [-3.991, 9.904, 8.002], [-4.02, 4.254, 8.015], [-2.032, 2.842, 8.015], [-5.994, 8.5, 8.065], [-1.988, 8.481, 8.071], [-0.07, 5.636, 9.881], [-3.965, 11.436, 9.884], [-4.052, 5.719, 9.973], [1.962, 7.036, 9.985], [-2.005, 7.074, 10.129], [-6.008, 7.185, 10.163], [0.135, 4.034, 11.78], [-4.053, 4.289, 12.007], [-3.398, 10.37, 12.015], [-2.339, 2.284, 12.256], [-1.564, 7.867, 12.534], [2.324, 4.628, 12.749], [-6.054, 7.319, 12.823], [-2.069, 4.984, 13.459], [0.232, 6.028, 13.422], [-3.879, 8.474, 13.489], [-0.474, 2.965, 14.014], [-4.436, 5.694, 14.141], [-7.472, 5.824, 14.303], [-3.459, 2.935, 14.539], [-1.957, 9.552, 15.049], [2.187, 6.71, 15.065], [-1.896, 7.02, 15.101], [2.08, 4.159, 15.194], [-0.27, 4.951, 15.781], [-4.338, 7.704, 15.796], [0.749, 2.062, 16.112], [-3.255, 4.932, 16.234], [-1.679, 2.953, 16.854], [-5.75, 5.763, 16.834], [-4.154, 10.612, 16.829], [-0.149, 7.773, 16.886], [1.532, 5.822, 17.578], [-2.496, 8.62, 17.558], [-5.503, 8.632, 17.873], [-1.49, 5.807, 17.879], [0.122, 3.883, 18.55], [-3.914, 6.717, 18.579], [0.119, 1.303, 18.555], [-3.904, 4.145, 18.586], [-2.269, 2.117, 19.22], [-6.282, 4.926, 19.226], [2.75, 4.929, 19.65], [-1.285, 7.79, 19.678], [0.267, 5.805, 20.29], [-3.725, 8.631, 20.324], [-6.152, 7.754, 20.3], [-2.162, 4.951, 20.336], [-0.469, 2.976, 20.967], [-4.486, 5.814, 21.03], [-7.49, 5.772, 21.316], [-3.503, 2.972, 21.311], [2.127, 6.703, 21.957], [-1.894, 9.577, 22.115], [2.135, 4.115, 22.016], [-1.902, 7.012, 22.073], [-0.298, 4.959, 22.638], [-4.27, 7.801, 22.741]]}, "structure_relaxed_in_r2scan": {"lattice_angstrom": [[4.01, 5.671, 0.0], [-8.019, 5.671, 0.0], [-4.015, 1.318, 39.38]], "species": ["Ga", "Ga", "Pd", "Pd", "Ga", "Ga", "Pd", "Pd", "Pd", "Pd", "Ga", "Pd", "Pd", "Ga", "Ga", "Ga", "Ga", "As", "As", "Ga", "As", "As", "As", "As", "Ga", "Ga", "Ga", "Ga", "Ga", "Ga", "As", "As", "As", "Ga", "As", "Ga", "As", "Ga", "As", "Ga", "As", "Ga", "As", "Ga", "As", "Ga", "As", "Ga", "As", "Ga", "As", "Ga", "As", "Ga", "As", "Ga", "As", "Ga", "As", "Ga", "As", "Ga", "As", "Ga", "As", "Ga", "As", "Ga", "As", "Ga", "As", "Ga", "As", "Ga", "As", "As", "As", "As", "Ga", "Ga", "Ga", "Ga", "Ga", "Ga", "As", "As", "As", "As", "As", "As", "Ga", "Ga", "Ga", "Ga", "Ga", "Pd", "Pd", "Pd", "Pd", "Pd", "Pd", "Ga", "Ga", "Pd", "Pd", "Ga", "Ga", "Ga", "Ga", "Pd", "Pd", "Ga", "Ga", "Pd", "Pd", "Pd", "Pd", "Ga", "Ga", "Pd", "Pd", "Ga", "Ga", "Ga", "Ga", "Pd", "Pd", "Ga", "Ga", "Pd", "Pd", "Pd", "Pd", "Ga", "Ga", "Pd", "Pd", "Ga", "Ga"], "cartesian_positions_angstrom": [[-3.215, 6.382, -16.316], [0.727, 3.679, -16.185], [-5.759, 7.328, -15.714], [-1.703, 4.467, -15.566], [-0.192, 0.8, -15.525], [-4.078, 3.552, -15.355], [-2.464, 10.154, -15.037], [1.566, 7.305, -14.712], [-1.506, 7.313, -14.56], [2.592, 4.44, -14.527], [-3.816, 8.169, -14.17], [-4.034, 5.71, -13.988], [0.146, 2.739, -13.891], [0.072, 5.506, -13.836], [-6.382, 6.39, -13.35], [-2.089, 2.66, -12.404], [-1.915, 8.363, -12.197], [-3.937, 10.016, -12.149], [-3.996, 4.225, -12.039], [1.898, 2.982, -11.9], [-0.173, 4.267, -11.758], [1.995, 7.141, -10.134], [-5.98, 7.077, -9.99], [-2.044, 7.104, -10.048], [-3.979, 5.6, -10.028], [-4.048, 11.396, -10.017], [-0.004, 5.789, -9.848], [-2.008, 2.82, -8.059], [-2.016, 8.506, -8.038], [-6.004, 8.511, -8.005], [-4.009, 9.938, -8.033], [-4.011, 4.239, -7.999], [0.0, 4.238, -7.979], [-4.01, 5.671, -6.015], [-2.005, 7.088, -6.015], [0.0, 0.0, -6.015], [-6.015, 7.088, -6.015], [0.0, 5.671, -6.015], [-2.005, 1.418, -6.015], [-2.005, 8.506, -4.01], [-4.01, 4.253, -4.01], [2.005, 2.835, -4.01], [-4.01, 9.924, -4.01], [-2.005, 2.835, -4.01], [0.0, 4.253, -4.01], [-4.01, 5.671, -2.005], [-2.005, 7.088, -2.005], [0.0, 0.0, -2.005], [-6.015, 7.088, -2.005], [0.0, 5.671, -2.005], [-2.005, 1.418, -2.005], [-2.005, 8.506, 0.0], [-4.01, 4.253, 0.0], [2.005, 2.835, 0.0], [-4.01, 9.924, 0.0], [-2.005, 2.835, 0.0], [0.0, 4.253, 0.0], [-4.01, 5.671, 2.005], [-2.005, 7.088, 2.005], [0.0, 0.0, 2.005], [-6.015, 7.088, 2.005], [0.0, 5.671, 2.005], [-2.005, 1.418, 2.005], [-2.005, 8.506, 4.01], [-4.01, 4.253, 4.01], [2.005, 2.835, 4.01], [-4.01, 9.924, 4.01], [-2.005, 2.835, 4.01], [0.0, 4.253, 4.01], [-4.01, 5.671, 6.015], [-2.005, 7.088, 6.015], [0.0, 0.0, 6.015], [-6.015, 7.088, 6.015], [0.0, 5.671, 6.015], [-2.005, 1.418, 6.015], [0.002, 4.199, 7.944], [-3.989, 9.902, 7.99], [-4.016, 4.258, 8.011], [-2.029, 2.843, 8.005], [-5.988, 8.497, 8.052], [-1.989, 8.48, 8.066], [-0.067, 5.648, 9.869], [-3.952, 11.442, 9.865], [-4.048, 5.718, 9.97], [1.971, 7.045, 9.967], [-2.002, 7.082, 10.118], [-6.001, 7.182, 10.137], [0.17, 4.011, 11.758], [-4.036, 4.245, 11.987], [-3.416, 10.35, 12.004], [-2.336, 2.283, 12.238], [-1.613, 7.905, 12.526], [2.317, 4.574, 12.795], [-6.079, 7.313, 12.828], [-2.053, 4.966, 13.506], [0.252, 6.004, 13.406], [-3.914, 8.491, 13.526], [-0.466, 2.949, 14.008], [-4.427, 5.694, 14.12], [-7.502, 5.815, 14.317], [-3.494, 2.946, 14.496], [-1.972, 9.579, 15.099], [2.154, 6.716, 15.063], [-1.904, 7.066, 15.049], [2.06, 4.167, 15.237], [-0.274, 4.987, 15.784], [-4.315, 7.683, 15.812], [0.722, 2.062, 16.128], [-3.275, 4.948, 16.24], [-1.717, 2.958, 16.809], [-5.783, 5.769, 16.833], [-4.153, 10.592, 16.874], [-0.144, 7.756, 16.873], [1.564, 5.818, 17.625], [-2.454, 8.6, 17.609], [-5.499, 8.601, 17.845], [-1.475, 5.786, 17.849], [0.114, 3.894, 18.559], [-3.905, 6.714, 18.616], [0.097, 1.343, 18.551], [-3.894, 4.162, 18.583], [-2.255, 2.147, 19.216], [-6.269, 4.942, 19.23], [2.725, 4.92, 19.692], [-1.288, 7.784, 19.719], [0.247, 5.815, 20.322], [-3.761, 8.634, 20.333], [-6.152, 7.746, 20.307], [-2.157, 4.956, 20.355], [-0.45, 2.962, 21.007], [-4.461, 5.798, 21.071], [-7.479, 5.758, 21.296], [-3.478, 2.957, 21.319], [2.15, 6.698, 21.993], [-1.898, 9.576, 22.117], [2.133, 4.133, 22.058], [-1.903, 7.037, 22.111], [-0.283, 4.966, 22.663], [-4.277, 7.795, 22.758]]}}], "notes_on_the_results": {"notes": ["the search could add or remove atoms at the chemical potentials given, as if from a reservoir, and the interface energy includes what that gained; had the two crystals been their only source, with pure elements left over, the same cells would give 1.28 J/m², or less if those elements reacted in turn", "the calculated gap is 0.2 to 0.4 eV narrower than the measured one"]}, "run_times": ["structure search with the learned potential PET-MAD, 2 runs (139 to 141 atoms): 454 to 814 s each on 16 vCPUs (AMD EPYC, Intel Xeon).", "r²SCAN relaxation in our DFT code, 2 runs (139 to 141 atoms): 208 to 276 s each on 16 vCPUs (AMD EPYC).", "r²SCAN single point in our DFT code (141 atoms): 601 s on 60 vCPUs (AMD EPYC).", "r²SCAN single point in our DFT code (139 atoms): 143 s on 60 vCPUs (AMD EPYC)."]}